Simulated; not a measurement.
{"formula": "Sr2CeNpN4", "space_group": "P2/m", "property": "relaxed structure and formation energy", "method": {"name": "r²SCAN", "program": "dft", "known_error": "On compounds of Pa to Cm in our tests, with or without rVV10, it missed over 50 measured formation enthalpies by 0.07 to 0.08 eV per atom and 147 volumes by 2.2% on average."}, "notes": ["A learned potential took the relaxation's first steps, and DFT finished it. No distortion of lower symmetry was looked for, except any that an order of spins or orbitals brings, so the crystal may be unstable against one.", "The values with spin–orbit coupling rest on a further run, with no atom moved and the spins started along c. All the others leave it out. With Pa to Cm we haven't tested the coupling's effect on the formation energy against measurement, and it can differ much between functionals and between programs.", "The hull is built from a list of measured and predicted phases of these elements, in the same method. Most of those were relaxed by a learned potential and then loosely by DFT, which in a few left the potential's cell as it was.", "In our tests the cohesive energies of Th to Cm missed by up to 1 eV per atom.", "A label such as Sr1 counts that element's sites, in the structure's order.", "The formation energy is relative to fcc Sr (ferromagnetic in r²SCAN, unlike the real metal; the moments lower that metal by about 8 meV per Sr atom), fcc Ce, α-Np and N₂ molecules.", "Our list of phases has no other structure of this formula, so none was compared.", "A partly filled 5f shell has several states in r²SCAN, and a calculation can end in one that is up to 0.1 eV per atom above the lowest, with another gap and another ranking of the magnetic orders.", "The moments on neptunium are the spins alone, without the orbital moment, which opposes the spin and is usually as large or larger. The real moments on neptunium, and their order, may be quite different, or they may vanish.", "Neptunium has no stable isotope, so this crystal is radioactive.", "Its two gaps alone don't show whether spin–orbit coupling has inverted the bands.", "r²SCAN can choose the wrong magnetic order, or give one to a crystal that really has none."], "structure": {"cell": {"a": 6.266, "b": 3.621, "c": 6.325, "beta": 109.19}, "sites": [["Sr", "1a", 0, 0, 0], ["Sr", "1e", 0.5, 0.5, 0], ["Ce", "1f", 0, 0.5, 0.5], ["Np", "1g", 0.5, 0, 0.5], ["N", "2m", 0.2396, 0, 0.705], ["N", "2n", 0.2692, 0.5, 0.2952]], "relaxed_in": "r²SCAN", "before_relaxation": {"source": "a calculated one from the Alexandria database", "space_group": "P2/m", "cell": {"a": 6.217, "b": 3.621, "c": 6.301, "beta": 108.46}, "sites": [["Sr", "1a", 0, 0, 0], ["Sr", "1e", 0.5, 0.5, 0], ["Ce", "1f", 0, 0.5, 0.5], ["Np", "1g", 0.5, 0, 0.5], ["N", "2m", 0.2589, 0, 0.697], ["N", "2n", 0.2753, 0.5, 0.2999]]}}, "values": {"formation_energy_eV_per_atom": -1.393, "energy_above_hull_meV_per_atom": 0, "cohesive_energy_eV_per_atom": 5.28, "band_gap_eV": 0.2, "gap_is_direct": false, "least_direct_gap_eV": 0.22, "density_g_per_cm3": 7.45, "volume_Å3_per_atom": 16.94, "magnetic_order": "ferromagnetic", "kind_of_order_is_decided_in_this_method": true, "net_moment_μB_per_formula_unit": 3.0, "formation_energy_with_spin_orbit_eV_per_atom": -1.4, "band_gap_with_spin_orbit_eV": 0.14, "dimensions_of_bonding": 3, "is_polar": false, "nearest_neighbours_Å": {"Np–N": 2.39, "Ce–N": 2.44, "Sr–N": 2.71}, "neighbours": {"Sr1": "6 N at 2.75 Å [SrN₆ octahedron, angles 83 to 97°]", "Sr2": "6 N (2 at 2.71 and 4 at 2.72 Å) [SrN₆ octahedron, angles 82 to 98°]", "Ce": "6 N at 2.44 Å, 4 Np at 3.62 Å and 2 Ce at 3.62 Å [CeN₆ octahedron, angles 83 to 97°]", "Np": "6 N (2 at 2.39 and 4 at 2.41 Å), 4 Ce at 3.62 Å and 2 Np at 3.62 Å [NpN₆ octahedron, angles 83 to 97°]", "N1": "1 Np at 2.39 Å, 2 Ce at 2.44 Å and 3 Sr (2 at 2.72 and 1 at 2.75 Å)", "N2": "2 Np at 2.41 Å, 1 Ce at 2.44 Å and 3 Sr (1 at 2.71 and 2 at 2.75 Å)"}, "shortest_distances_of_other_pairs_Å": {"Sr–Sr": 3.62, "Sr–Ce": 3.64, "Sr–Np": 3.64}, "lowest_mixture_of_other_formulas": [{"formula": "SrCeN2", "space_group": "R-3m", "share_of_atoms": 0.5, "formation_energy_eV_per_atom": -1.399, "structure_is_from": "the Materials Project"}, {"formula": "SrNpN2", "space_group": "R-3m", "share_of_atoms": 0.5, "formation_energy_eV_per_atom": -1.385, "structure_is_from": "OQMD"}], "energy_above_that_mixture_meV_per_atom": -1}, "notes_on_the_results": {"notes": ["Through its 6 N, Sr1 shares edges with 6 Sr, 4 Ce and 2 Np, and corners with 6 Np. Through its 6 N, Sr2 shares edges with 6 Sr, 2 Ce and 4 Np, and corners with 6 Ce. Through its 6 N, Ce shares edges with 6 Sr, 2 Ce and 4 Np, and corners with 6 Sr. Through its 6 N, Np shares edges with 6 Sr, 4 Ce and 2 Np, and corners with 6 Sr.", "The band gap is indirect, from the zone-boundary point k = (0.5, 0.5, −0.5) to Γ. Both edges of the gap belong to the majority spin. The least direct gap within one spin lies at the zone-boundary point k = (0.5, 0.5, −0.5). r²SCAN puts the filled 5f levels of neptunium too high and the empty ones too low, so the real gap may be much wider than r²SCAN's. Here k is in the reciprocal axes of the conventional cell."]}, "run_times": {"relaxation_and_ground_state": ["The learned potential PET-OMat, first guess at the structure, which DFT may not use (8 atoms): 13 s on 4 vCPUs (Intel Xeon).", "r²SCAN single point, 13 runs: from 31 s (8 atoms, 96 k-points, light settings) to 18 min (16 atoms, 48 k-points, spin-polarised, light settings) on 4 vCPUs (Intel Xeon), summing to 68 min.", "r²SCAN single point, 11 runs (spin-polarised): from 35 s (32 atoms, 24 k-points, light settings) to 17 min (32 atoms, 80 k-points) on 16 vCPUs, summing to 71 min.", "r²SCAN relaxation, with its SCF unconverged, 5 runs (spin-polarised): from 80 s (16 atoms, 64 k-points) to 4.2 min (8 atoms, 300 k-points, 4 steps) on 16 vCPUs, summing to 12 min.", "r²SCAN relaxation, 6 runs (spin-polarised): from 2.0 min (16 atoms, 144 k-points, 5 steps) to 15 min (32 atoms, 32 k-points, 7 steps) on 16 vCPUs, summing to 48 min.", "r²SCAN single point with band energies, 3 runs (8 atoms, 288 k-points, spin-polarised): from 1.9 min (bands at 27 k-points) to 3.0 min (bands at 38 k-points) on 16 vCPUs (AMD EPYC), summing to 7.9 min.", "r²SCAN single point with band energies (8 atoms, 96 k-points, bands at 12 k-points, spin-polarised): 6.9 min on 4 vCPUs (Intel Xeon).", "r²SCAN+SOC single point with band energies, 2 runs (8 atoms, 96 k-points): 4.9 min (bands at 12 k-points) and 6.2 min (with a search for the band edges over many further k-points) on 16 vCPUs (Intel Xeon).", "Together these used 45 vCPU-hours."]}}